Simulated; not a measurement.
{"subject": "Diffusion of Re along the Σ5 (310)[001] symmetric tilt boundary of Cu (fcc)", "series": ["Solutes and the host's own atoms diffusing along the Σ5 (310)[001] symmetric tilt boundary of Cu (fcc), in which the moving element changes", "Diffusion of Re along grain boundaries of Cu (fcc), in which the boundary changes", "Diffusion of Re along the Σ5 (310)[001] symmetric tilt boundary of metals, in which the host changes"], "method": "Plane-wave PAW r²SCAN, at a cutoff of 450 eV, with no spin–orbit coupling, zero-point energy, tunnelling or entropy. The periodic cell has 160 sites and one defect, 9.1 Å from its images. Its size is fixed, as are the atoms at its second boundary, 11.6 Å away. The perfect crystal's cell has 108 sites, and meshes that are about as dense. A learned potential proposed the defect's forms and the hops between them, some of several atoms at once, within about 4.5 Å of the boundary. An optimiser of ours then relaxed on r²SCAN's forces the forms that might be lowest, and the forms and saddles of the lowest routes, aiming at 0.03 eV/Å, on 4 k-points and with a Gaussian smearing of 0.25 eV. It passed by those of the host's hops that the potential, corrected by the case's DFT results, put about 0.3 eV or more under their route's top. Hops in which atoms pass from site to site in a ring round the cell were left out. Each relaxed hop was traced from end to end, in steps that move no atom by more than about 1 Å, so a short one may have no points but its ends and its top. No frequencies were calculated. Each energy is a single point on 32 k-points, with a search for lower electronic states, extrapolated from a smearing of 0.15 eV. There the program solves a few k-points and interpolates to the rest, and the search's trials take a coarser mesh. The other methods are such single points on r²SCAN's deciding structures, on 32 k-points, scaled to their own volume of Cu: PBEsol (360 eV, lengths × 0.9964) and RPBE (360 eV, lengths × 1.0269). Lengths, charges and moments are r²SCAN's. A route is a chain of hops that carries Re on without end, at least partly along the named direction, and its migration barrier is its highest point over that defect's lowest form. A guest and its vacancy or extra atom travel together, within about half the cell's width, so routes on which they part are left out. Each activation energy counts from the lowest state in its own cell, so where the boundary binds the mover it can have a higher one than the crystal and still carry more. An activation energy adds the cost of forming that defect from the lowest state of Re in the same cell, with the host's atoms taken from or given to the perfect crystal.", "known_errors": "In random cases without a gap, a second search, twice as hard and on another potential, changed the easiest direction's value by 0.03 eV on average (2% of the mean value), and by over 0.1 eV in 4 of 32, and the other direction's by 0.02 eV on average (1% of the mean value), and by over 0.1 eV in 3 of 32. In tests, mostly of metals' grain boundaries, a new search in a cell of about twice the area changed the easiest direction's value by 0.15 eV on average (8% of the mean value), and by over 0.1 eV in 7 of 12, and the other direction's by 0.13 eV on average (6% of the mean value), and by over 0.1 eV in 3 of 11. One ordered boundary or interface at 0 K isn't a real one, which is more disordered and has many routes.", "lab_check": "This sort missed its lab check, of activation energies in metals. Differences between guests in one metal were off by 0.41 eV, or 148% of their measured size. Differences between metals' self-diffusion were off by 0.50 eV, or 54% of their measured size. Most guests' measurements are of the triple product, which includes segregation, and were compared with the route's top over the guest in the perfect crystal. The median of three of our higher-energy boundaries stood for a polycrystal. Each was taken in its easiest direction, though a real polycrystal needs the harder ones too.", "clean_boundary": {"method": "r²SCAN", "crystal": "fcc", "sigma": 5, "disorientation_deg": 36.87, "energy_J_m2": 0.972, "excess_volume_A": 0.33, "work_of_separation_J_m2": 2.82, "roomiest_hole_radius_A": 2.03, "roomiest_hole_radius_in_the_bulk_A": 1.79, "repeat_in_coincidence_cells": 1, "found_by": "A search of 1,189 trials on interatomic potentials, ranked by the learned PET-MAD, varied the grains' slide, the boundary's number of atoms and its repeat, at the crystal's composition. r²SCAN relaxed the lowest candidates, and this is the lowest of those that ended soundly, or the simplest that ties with it."}, "in_the_perfect_crystal": [{"defect": "Re on a site", "searched": {"PET-MAD": {"starts": 5, "forms": 1}, "r²SCAN": {"forms": 1}}, "forms": [{"form": "A", "Re": {"neighbours_A": {"Cu": [2.56, 2.56, 2.56, 2.56, 2.56, 2.56, 2.56, 2.56, 2.56, 2.56, 2.56, 2.56]}, "next_atom_beyond_those_A": 3.58, "Voronoi_volume_A3": 11.8, "from_the_nearest_Cu_site_A": 0.0, "Bader_charge_e": 0.0, "moment_muB": 0.0}, "over_the_lowest_form_eV": {"r²SCAN": 0.0}}], "lowest_form_over_the_lowest_state_of_Re_here_eV": {"r²SCAN": 0.0, "PBEsol": 0.0, "RPBE": 0.0}}, {"defect": "Re in place of Cu, with one Cu vacancy", "searched": {"PET-MAD": {"starts": 20, "forms": 6, "paths": 9}, "r²SCAN": {"forms": 6, "paths": 1}}, "forms": [{"form": "A", "Re": {"neighbours_A": {"Cu": [2.55, 2.55, 2.55, 2.55, 2.55, 2.55, 2.55, 2.55, 2.56, 2.56, 2.56, 2.56]}, "next_atom_beyond_those_A": 3.58, "Voronoi_volume_A3": 11.8, "from_the_nearest_Cu_site_A": 0.01, "Bader_charge_e": -0.01, "moment_muB": 0.0}, "emptiest_Cu_site_before_it_was_emptied": {"neighbours_A": {"Cu": [2.53, 2.53, 2.53, 2.53, 2.53, 2.53, 2.53, 2.53, 2.53, 2.53, 2.53, 2.53]}, "next_atom_beyond_those_A": 3.58, "Voronoi_volume_A3": 11.4}, "nearest_atom_to_that_site_now_A": 2.49, "Re_to_that_A": 3.57, "over_the_lowest_form_eV": {"r²SCAN": 0.0}}, {"form": "B", "Re": {"neighbours_A": {"Cu": [2.55, 2.55, 2.56, 2.56, 2.56, 2.56, 2.56, 2.56, 2.56, 2.56, 2.56, 2.56]}, "next_atom_beyond_those_A": 3.57, "Voronoi_volume_A3": 11.8, "from_the_nearest_Cu_site_A": 0.01, "Bader_charge_e": -0.0, "moment_muB": 0.0}, "emptiest_Cu_site_before_it_was_emptied": {"neighbours_A": {"Cu": [2.53, 2.53, 2.53, 2.53, 2.53, 2.53, 2.53, 2.53, 2.53, 2.53, 2.53, 2.53]}, "next_atom_beyond_those_A": 3.58, "Voronoi_volume_A3": 11.4}, "nearest_atom_to_that_site_now_A": 2.49, "Re_to_that_A": 5.65, "over_the_lowest_form_eV": {"r²SCAN": 0.07}}, {"form": "C", "Re": {"neighbours_A": {"Cu": [2.52, 2.52, 2.52, 2.52, 2.55, 2.55, 2.58, 2.58, 2.58, 2.58, 2.58]}, "next_atom_beyond_those_A": 3.5, "Voronoi_volume_A3": 12.7, "from_the_nearest_Cu_site_A": 0.07, "Bader_charge_e": 0.03, "moment_muB": 0.0}, "emptiest_Cu_site_before_it_was_emptied": {"neighbours_A": {"Cu": [2.53, 2.53, 2.53, 2.53, 2.53, 2.53, 2.53, 2.53, 2.53, 2.53, 2.53, 2.53]}, "next_atom_beyond_those_A": 3.58, "Voronoi_volume_A3": 11.4}, "nearest_atom_to_that_site_now_A": 2.46, "Re_to_that_A": 2.46, "over_the_lowest_form_eV": {"r²SCAN": 0.14}}], "lowest_form_over_the_lowest_state_of_Re_here_eV": {"r²SCAN": 1.13, "PBEsol": 1.23, "RPBE": 0.97}, "main_hops": [{"hop": 1, "between_forms": ["C", "C"], "atoms_that_move_A": [["Re", 2.4]], "Re_at_the_top": {"neighbours_A": {"Cu": [2.42, 2.42, 2.42, 2.42, 2.71, 2.72, 2.72, 2.72]}, "next_atom_beyond_those_A": 3.28, "Voronoi_volume_A3": 14.8, "Bader_charge_e": 0.11, "moment_muB": 1.22}, "top_over_its_two_ends_eV": {"r²SCAN": [1.23, 1.23]}, "top_over_the_lowest_form_eV": {"r²SCAN": 1.37}}], "lowest_route_in_any_direction": {"hops_in_a_repeat": 5, "repeat_A": 2.53, "highest_hop": 1, "migration_barrier_eV": {"r²SCAN": 1.37, "PBEsol": 1.4, "RPBE": 1.36}}}, {"defect": "Re as an interstitial, or on a site beside an interstitial Cu atom", "not_calculated": "The learned potential put this defect's forms, and any routes that it found, over 1 eV above another's."}], "at_the_boundary": [{"defect": "Re on a site", "searched": {"PET-MAD": {"starts": 25, "forms": 9}, "r²SCAN": {"forms": 2}}, "forms": [{"form": "A", "Re": {"height_A": 0.01, "neighbours_A": {"Cu": [2.62, 2.62, 2.66, 2.66, 2.66, 2.66, 2.8, 2.8, 2.8, 2.81, 2.81, 2.82, 2.86, 2.87]}, "next_atom_beyond_those_A": 3.56, "Voronoi_volume_A3": 14.2, "from_the_nearest_Cu_site_A": 0.01, "Bader_charge_e": 0.1, "moment_muB": 0.66}, "over_the_lowest_form_eV": {"r²SCAN": 0.0}}], "lowest_form_over_the_lowest_state_of_Re_here_eV": {"r²SCAN": 0.0, "PBEsol": 0.0, "RPBE": 0.0}}, {"defect": "Re in place of Cu, with one Cu vacancy", "searched": {"PET-MAD": {"starts": 202, "forms": 182, "paths": 265}, "r²SCAN": {"forms": 24, "paths": 16, "further_tops_looked_at": 13}}, "forms": [{"form": "A", "Re": {"height_A": 0.0, "neighbours_A": {"Cu": [2.6, 2.63, 2.65, 2.66, 2.66, 2.66, 2.78, 2.8, 2.8, 2.8, 2.81, 2.81, 2.86, 2.86]}, "next_atom_beyond_those_A": 3.49, "Voronoi_volume_A3": 14.1, "from_the_nearest_Cu_site_A": 0.01, "Bader_charge_e": 0.11, "moment_muB": 0.61}, "emptiest_Cu_site_before_it_was_emptied": {"height_A": 1.15, "neighbours_A": {"Cu": [2.29, 2.42, 2.44, 2.44, 2.44, 2.51, 2.52, 2.52, 2.65, 2.65]}, "next_atom_beyond_those_A": 3.43, "Voronoi_volume_A3": 11.9}, "nearest_atom_to_that_site_now_A": 1.96, "Re_to_that_A": 4.6, "over_the_lowest_form_eV": {"r²SCAN": 0.0}}, {"form": "B", "Re": {"height_A": 0.0, "neighbours_A": {"Cu": [2.55, 2.59, 2.64, 2.64, 2.65, 2.74, 2.74, 2.75, 2.75, 2.76, 2.79, 2.8, 2.81]}, "next_atom_beyond_those_A": 3.43, "Voronoi_volume_A3": 14.0, "from_the_nearest_Cu_site_A": 0.1, "Bader_charge_e": 0.06, "moment_muB": 0.46}, "emptiest_Cu_site_before_it_was_emptied": {"height_A": 1.15, "neighbours_A": {"Cu": [2.29, 2.42, 2.44, 2.44, 2.44, 2.51, 2.52, 2.52, 2.65, 2.65]}, "next_atom_beyond_those_A": 3.43, "Voronoi_volume_A3": 11.9}, "nearest_atom_to_that_site_now_A": 1.86, "Re_to_that_A": 2.73, "over_the_lowest_form_eV": {"r²SCAN": 0.09}}, {"form": "C", "Re": {"height_A": 2.56, "neighbours_A": {"Cu": [2.47, 2.48, 2.52, 2.53, 2.57, 2.57, 2.57, 2.61, 2.63, 2.63, 2.68]}, "next_atom_beyond_those_A": 3.48, "Voronoi_volume_A3": 12.9, "from_the_nearest_Cu_site_A": 0.16, "Bader_charge_e": 0.02, "moment_muB": 0.0}, "emptiest_Cu_site_before_it_was_emptied": {"height_A": 1.15, "neighbours_A": {"Cu": [2.29, 2.42, 2.44, 2.44, 2.44, 2.51, 2.52, 2.52, 2.65, 2.65]}, "next_atom_beyond_those_A": 3.43, "Voronoi_volume_A3": 11.9}, "nearest_atom_to_that_site_now_A": 1.89, "Re_to_that_A": 2.3, "over_the_lowest_form_eV": {"r²SCAN": 0.34}}, {"form": "D", "Re": {"height_A": 1.31, "neighbours_A": {"Cu": [2.49, 2.54, 2.56, 2.56, 2.57, 2.59, 2.7, 2.72, 2.78, 2.82, 2.82, 2.84, 2.99]}, "next_atom_beyond_those_A": 3.46, "Voronoi_volume_A3": 13.5, "from_the_nearest_Cu_site_A": 0.33, "Bader_charge_e": 0.06, "moment_muB": 0.0}, "emptiest_Cu_site_before_it_was_emptied": {"height_A": 1.15, "neighbours_A": {"Cu": [2.29, 2.42, 2.44, 2.44, 2.44, 2.51, 2.52, 2.52, 2.65, 2.65]}, "next_atom_beyond_those_A": 3.43, "Voronoi_volume_A3": 11.9}, "nearest_atom_to_that_site_now_A": 1.79, "Re_to_that_A": 2.29, "host_atoms_well_off_their_sites": 1, "over_the_lowest_form_eV": {"r²SCAN": 0.38}}, {"form": "E", "Re": {"height_A": 0.26, "neighbours_A": {"Cu": [2.44, 2.5, 2.52, 2.54, 2.57, 2.58, 2.59, 2.61, 2.67, 2.72, 2.87, 3.11]}, "next_atom_beyond_those_A": 3.69, "Voronoi_volume_A3": 13.0, "from_the_nearest_Cu_site_A": 0.56, "Bader_charge_e": 0.02, "moment_muB": 0.0}, "emptiest_Cu_site_before_it_was_emptied": {"height_A": 1.15, "neighbours_A": {"Cu": [2.29, 2.42, 2.44, 2.44, 2.44, 2.51, 2.52, 2.52, 2.65, 2.65]}, "next_atom_beyond_those_A": 3.43, "Voronoi_volume_A3": 11.9}, "nearest_atom_to_that_site_now_A": 1.37, "Re_to_that_A": 3.87, "host_atoms_well_off_their_sites": 1, "over_the_lowest_form_eV": {"r²SCAN": 0.81}}, {"form": "F", "Re": {"height_A": 1.26, "neighbours_A": {"Cu": [2.41, 2.46, 2.49, 2.49, 2.58, 2.59, 2.61, 2.61, 2.78, 2.86]}, "next_atom_beyond_those_A": 3.23, "Voronoi_volume_A3": 13.7, "from_the_nearest_Cu_site_A": 0.46, "Bader_charge_e": 0.07, "moment_muB": 0.34}, "emptiest_Cu_site_before_it_was_emptied": {"height_A": 2.71, "neighbours_A": {"Cu": [2.44, 2.44, 2.5, 2.51, 2.51, 2.52, 2.52, 2.54, 2.56, 2.56, 2.56, 2.89]}, "next_atom_beyond_those_A": 3.55, "Voronoi_volume_A3": 11.6}, "nearest_atom_to_that_site_now_A": 1.95, "Re_to_that_A": 2.04, "over_the_lowest_form_eV": {"r²SCAN": 0.87}}, {"form": "G", "Re": {"height_A": 0.04, "neighbours_A": {"Cu": [2.46, 2.48, 2.49, 2.49, 2.5, 2.51, 2.51, 2.54, 2.58, 2.6]}, "next_atom_beyond_those_A": 3.42, "Voronoi_volume_A3": 12.1, "from_the_nearest_Cu_site_A": 0.06, "Bader_charge_e": -0.02, "moment_muB": 0.0}, "emptiest_Cu_site_before_it_was_emptied": {"height_A": 2.1, "neighbours_A": {"Cu": [2.41, 2.42, 2.51, 2.51, 2.53, 2.53, 2.55, 2.55, 2.55, 2.55, 2.83, 2.83]}, "next_atom_beyond_those_A": 3.56, "Voronoi_volume_A3": 11.8}, "nearest_atom_to_that_site_now_A": 2.09, "Re_to_that_A": 4.33, "over_the_lowest_form_eV": {"r²SCAN": 1.07}}, {"form": "H", "Re": {"height_A": 1.13, "neighbours_A": {"Cu": [2.37, 2.43, 2.48, 2.49, 2.53, 2.57, 2.62, 2.63, 2.73, 2.92]}, "next_atom_beyond_those_A": 3.5, "Voronoi_volume_A3": 13.5, "from_the_nearest_Cu_site_A": 0.27, "Bader_charge_e": 0.03, "moment_muB": 0.0}, "emptiest_Cu_site_before_it_was_emptied": {"height_A": 1.56, "neighbours_A": {"Cu": [2.43, 2.43, 2.52, 2.52, 2.53, 2.53, 2.53, 2.55, 2.55, 2.56, 2.82, 3.13]}, "next_atom_beyond_those_A": 3.55, "Voronoi_volume_A3": 12.2}, "nearest_atom_to_that_site_now_A": 2.15, "Re_to_that_A": 2.29, "over_the_lowest_form_eV": {"r²SCAN": 1.14}}], "lowest_form_over_the_lowest_state_of_Re_here_eV": {"r²SCAN": 0.71, "PBEsol": 0.76, "RPBE": 0.59}, "main_hops": [{"hop": 1, "between_forms": ["one that isn't listed", "one that isn't listed"], "atoms_that_move_A": [["Cu", 2.49], ["Cu", 1.93]], "Cu_at_the_top": {"height_A": 1.1, "neighbours_A": {"Cu": [2.35, 2.35, 2.43, 2.43, 2.51, 2.59, 2.66, 2.76, 2.89]}, "next_atom_beyond_those_A": 3.07, "Voronoi_volume_A3": 13.3, "Bader_charge_e": 0.04, "moment_muB": 0.0}, "top_over_the_lowest_form_eV": {"r²SCAN": 1.07}}, {"hop": 2, "between_forms": ["F", "C"], "atoms_that_move_A": [["Re", 1.9]], "Re_at_the_top": {"height_A": 1.75, "neighbours_A": {"Cu": [2.4, 2.48, 2.49, 2.5, 2.55, 2.64, 2.78, 2.79, 3.03]}, "next_atom_beyond_those_A": 3.18, "Voronoi_volume_A3": 14.6, "Bader_charge_e": 0.09, "moment_muB": 0.84}, "top_over_its_two_ends_eV": {"r²SCAN": [0.3, 0.83]}, "top_over_the_lowest_form_eV": {"r²SCAN": 1.17}}, {"hop": 3, "between_forms": ["one that isn't listed", "one that isn't listed"], "atoms_that_move_A": [["Cu", 2.03]], "Cu_at_the_top": {"height_A": 1.8, "neighbours_A": {"Cu": [2.31, 2.4, 2.42, 2.45, 2.52, 2.73, 2.82, 2.87]}, "next_atom_beyond_those_A": 3.1, "Voronoi_volume_A3": 14.4, "Bader_charge_e": 0.07, "moment_muB": -0.0}, "top_over_the_lowest_form_eV": {"r²SCAN": 1.2}}, {"hop": 4, "between_forms": ["D", "H"], "atoms_that_move_A": [["Re", 2.06]], "Re_at_the_top": {"height_A": 1.09, "neighbours_A": {"Cu": [2.38, 2.44, 2.48, 2.49, 2.63, 2.66, 2.66, 2.72, 2.75]}, "next_atom_beyond_those_A": 3.21, "Voronoi_volume_A3": 14.3, "Bader_charge_e": 0.06, "moment_muB": 0.63}, "top_over_its_two_ends_eV": {"r²SCAN": [0.83, 0.07]}, "top_over_the_lowest_form_eV": {"r²SCAN": 1.21}}, {"hop": 5, "between_forms": ["one that isn't listed", "one that isn't listed"], "atoms_that_move_A": [["Cu", 2.03]], "Cu_at_the_top": {"height_A": 1.83, "neighbours_A": {"Cu": [2.32, 2.4, 2.41, 2.45, 2.51, 2.76, 2.79, 2.81]}, "next_atom_beyond_those_A": 3.06, "Voronoi_volume_A3": 14.3, "Bader_charge_e": 0.05, "moment_muB": 0.0}, "top_over_the_lowest_form_eV": {"r²SCAN": 1.24}}, {"hop": 6, "between_forms": ["one that isn't listed", "one that isn't listed"], "atoms_that_move_A": [["Cu", 1.9]], "Cu_at_the_top": {"height_A": 0.97, "neighbours_A": {"Cu": [2.36, 2.36, 2.47, 2.47], "Re": [2.53]}, "next_atom_beyond_those_A": 2.87, "Voronoi_volume_A3": 14.7, "Bader_charge_e": 0.02, "moment_muB": 0.0}, "top_over_the_lowest_form_eV": {"r²SCAN": 1.26}}, {"hop": 7, "between_forms": ["G", "E"], "atoms_that_move_A": [["Cu", 2.39], ["Cu", 1.33]], "Cu_at_the_top": {"height_A": 1.73, "neighbours_A": {"Cu": [2.33, 2.33, 2.51, 2.53, 2.57, 2.6, 2.61, 2.71, 2.93], "Re": [2.51]}, "next_atom_beyond_those_A": 3.24, "Voronoi_volume_A3": 13.1, "Bader_charge_e": -0.02, "moment_muB": 0.0}, "top_over_its_two_ends_eV": {"r²SCAN": [0.21, 0.47]}, "top_over_the_lowest_form_eV": {"r²SCAN": 1.28}}], "lowest_route_along_[001]": {"hops_in_a_repeat": 12, "repeat_A": {"[001]": 3.58, "[1-30]": 0.0}, "highest_hop": 2, "migration_barrier_eV": {"r²SCAN": 1.17, "PBEsol": 1.18, "RPBE": 1.02}}, "lowest_route_along_[1-30]": {"hops_in_a_repeat": 19, "repeat_A": {"[001]": 0.0, "[1-30]": 5.65}, "highest_hop": 7, "migration_barrier_eV": {"r²SCAN": 1.28, "PBEsol": 1.32, "RPBE": 0.98}}}, {"defect": "Re as an interstitial, or on a site beside an interstitial Cu atom", "searched": {"PET-MAD": {"starts": 128, "forms": 47, "paths": 255}, "r²SCAN": {"forms": 10, "paths": 7, "further_tops_looked_at": 4}}, "forms": [{"form": "A", "Re": {"height_A": 0.0, "neighbours_A": {"Cu": [2.58, 2.61, 2.61, 2.62, 2.64, 2.64, 2.76, 2.77, 2.77, 2.78, 2.82, 2.83, 2.96, 2.96]}, "next_atom_beyond_those_A": 3.51, "Voronoi_volume_A3": 13.9, "from_the_nearest_Cu_site_A": 0.09, "Bader_charge_e": 0.1, "moment_muB": 0.58}, "Cu_atom_farthest_off_a_site": {"height_A": 0.01, "neighbours_A": {"Cu": [2.3, 2.31, 2.31, 2.33, 2.33, 2.34, 2.34, 2.48, 2.54, 2.77, 2.79]}, "next_atom_beyond_those_A": 3.74, "Voronoi_volume_A3": 10.2, "from_the_nearest_Cu_site_A": 1.95}, "Re_to_that_A": 4.15, "host_atoms_well_off_their_sites": 1, "over_the_lowest_form_eV": {"r²SCAN": 0.0}}, {"form": "B", "Re": {"height_A": 0.0, "neighbours_A": {"Cu": [2.64, 2.64, 2.66, 2.66, 2.67, 2.67, 2.8, 2.82, 2.83, 2.83, 2.86, 2.86, 2.87, 2.87]}, "next_atom_beyond_those_A": 3.48, "Voronoi_volume_A3": 14.4, "from_the_nearest_Cu_site_A": 0.03, "Bader_charge_e": 0.13, "moment_muB": 0.97}, "Cu_atom_farthest_off_a_site": {"height_A": 0.02, "neighbours_A": {"Cu": [2.29, 2.31, 2.32, 2.35, 2.35, 2.36, 2.36, 2.52, 2.52, 2.73, 2.79]}, "next_atom_beyond_those_A": 3.76, "Voronoi_volume_A3": 10.3, "from_the_nearest_Cu_site_A": 1.93}, "Re_to_that_A": 3.76, "host_atoms_well_off_their_sites": 1, "over_the_lowest_form_eV": {"r²SCAN": 0.02}}, {"form": "C", "Re": {"height_A": 0.01, "neighbours_A": {"Cu": [2.4, 2.52, 2.52, 2.67, 2.67, 2.75, 2.76, 2.76, 2.77, 2.89, 2.9, 2.9, 2.9, 2.9, 2.91]}, "next_atom_beyond_those_A": 3.59, "Voronoi_volume_A3": 13.5, "from_the_nearest_Cu_site_A": 0.26, "Bader_charge_e": 0.1, "moment_muB": 0.0}, "Cu_atom_farthest_off_a_site": {"height_A": 0.0, "neighbours_A": {"Cu": [2.26, 2.27, 2.35, 2.35, 2.36, 2.36, 2.45, 2.45, 2.82, 2.83], "Re": [2.4]}, "next_atom_beyond_those_A": 3.55, "Voronoi_volume_A3": 10.2, "from_the_nearest_Cu_site_A": 1.95}, "Re_to_that_A": 2.4, "host_atoms_well_off_their_sites": 1, "over_the_lowest_form_eV": {"r²SCAN": 0.08}}, {"form": "D", "Re": {"height_A": 1.68, "neighbours_A": {"Cu": [2.43, 2.5, 2.51, 2.51, 2.53, 2.53, 2.56, 2.56, 2.6, 2.66, 2.67, 2.79]}, "next_atom_beyond_those_A": 3.38, "Voronoi_volume_A3": 12.0, "from_the_nearest_Cu_site_A": 0.12, "Bader_charge_e": 0.04, "moment_muB": 0.0}, "Cu_atom_farthest_off_a_site": {"height_A": 0.26, "neighbours_A": {"Cu": [2.29, 2.3, 2.33, 2.33, 2.39, 2.39, 2.5, 2.62, 2.62], "Re": [2.43]}, "next_atom_beyond_those_A": 3.1, "Voronoi_volume_A3": 10.6, "from_the_nearest_Cu_site_A": 1.9}, "Re_to_that_A": 2.43, "host_atoms_well_off_their_sites": 1, "over_the_lowest_form_eV": {"r²SCAN": 0.37}}, {"form": "E", "Re": {"height_A": 1.13, "neighbours_A": {"Cu": [2.42, 2.45, 2.46, 2.49, 2.5, 2.54, 2.56, 2.58, 2.59, 2.77, 2.79]}, "next_atom_beyond_those_A": 3.28, "Voronoi_volume_A3": 12.4, "from_the_nearest_Cu_site_A": 0.21, "Bader_charge_e": 0.03, "moment_muB": 0.0}, "Cu_atom_farthest_off_a_site": {"height_A": 0.16, "neighbours_A": {"Cu": [2.28, 2.32, 2.32, 2.35, 2.35, 2.35, 2.49, 2.57, 2.63], "Re": [2.45]}, "next_atom_beyond_those_A": 2.99, "Voronoi_volume_A3": 10.4, "from_the_nearest_Cu_site_A": 1.95}, "Re_to_that_A": 2.45, "host_atoms_well_off_their_sites": 1, "over_the_lowest_form_eV": {"r²SCAN": 0.64}}, {"form": "F", "Re": {"height_A": 0.58, "neighbours_A": {"Cu": [2.4, 2.41, 2.43, 2.53, 2.54, 2.6, 2.6, 2.67, 2.67, 2.68, 2.89, 2.91]}, "next_atom_beyond_those_A": 3.36, "Voronoi_volume_A3": 12.3, "from_the_nearest_Cu_site_A": 1.83, "Bader_charge_e": 0.03, "moment_muB": 0.0}, "host_atoms_well_off_their_sites": 2, "over_the_lowest_form_eV": {"r²SCAN": 0.92}}, {"form": "G", "Re": {"height_A": 1.66, "neighbours_A": {"Cu": [2.44, 2.45, 2.46, 2.49, 2.51, 2.54, 2.57, 2.61, 2.63, 2.64, 2.88]}, "next_atom_beyond_those_A": 3.37, "Voronoi_volume_A3": 12.5, "from_the_nearest_Cu_site_A": 1.38, "Bader_charge_e": 0.04, "moment_muB": 0.0}, "Cu_atom_farthest_off_a_site": {"height_A": 1.66, "neighbours_A": {"Cu": [2.33, 2.38, 2.39, 2.45, 2.47, 2.5, 2.58, 2.64, 2.81], "Re": [2.61]}, "next_atom_beyond_those_A": 3.07, "Voronoi_volume_A3": 12.1, "from_the_nearest_Cu_site_A": 1.39}, "Re_to_that_A": 2.61, "host_atoms_well_off_their_sites": 3, "over_the_lowest_form_eV": {"r²SCAN": 1.08}}], "lowest_form_over_the_lowest_state_of_Re_here_eV": {"r²SCAN": 0.35, "PBEsol": 0.35, "RPBE": 0.29}, "main_hops": [{"hop": 1, "between_forms": ["E", "F"], "atoms_that_move_A": [["Re", 1.73], ["Cu", 1.54], ["Cu", 0.96]], "Re_at_the_top": {"height_A": 0.71, "neighbours_A": {"Cu": [2.4, 2.42, 2.43, 2.46, 2.53, 2.56, 2.57, 2.61, 2.82, 2.92]}, "next_atom_beyond_those_A": 3.01, "Voronoi_volume_A3": 12.7, "Bader_charge_e": 0.05, "moment_muB": 0.0}, "top_over_its_two_ends_eV": {"r²SCAN": [0.44, 0.16]}, "top_over_the_lowest_form_eV": {"r²SCAN": 1.08}}, {"hop": 2, "between_forms": ["E", "E"], "atoms_that_move_A": [["Cu", 2.05], ["Cu", 2.05]], "Cu_at_the_top": {"height_A": 0.68, "neighbours_A": {"Cu": [2.29, 2.32, 2.39, 2.43, 2.48, 2.62, 2.77, 2.79, 2.88], "Re": [2.37]}, "next_atom_beyond_those_A": 3.06, "Voronoi_volume_A3": 12.0, "Bader_charge_e": -0.05, "moment_muB": 0.0}, "top_over_its_two_ends_eV": {"r²SCAN": [0.45, 0.45]}, "top_over_the_lowest_form_eV": {"r²SCAN": 1.08}}, {"hop": 3, "between_forms": ["G", "one that isn't listed"], "atoms_that_move_A": [["Re", 1.46], ["Cu", 1.39], ["Cu", 1.28], ["Cu", 0.99]], "Re_at_the_top": {"height_A": 1.81, "neighbours_A": {"Cu": [2.43, 2.43, 2.46, 2.48, 2.51, 2.55, 2.56, 2.63, 2.67]}, "next_atom_beyond_those_A": 3.0, "Voronoi_volume_A3": 12.7, "Bader_charge_e": 0.05, "moment_muB": 0.0}, "top_over_the_lowest_form_eV": {"r²SCAN": 1.31}}, {"hop": 4, "between_forms": ["D", "G"], "atoms_that_move_A": [["Re", 1.33], ["Cu", 1.32], ["Cu", 1.2], ["Cu", 1.03]], "Re_at_the_top": {"height_A": 1.58, "neighbours_A": {"Cu": [2.44, 2.44, 2.45, 2.46, 2.49, 2.49, 2.55, 2.55, 2.68]}, "next_atom_beyond_those_A": 2.96, "Voronoi_volume_A3": 12.5, "Bader_charge_e": 0.03, "moment_muB": 0.0}, "top_over_its_two_ends_eV": {"r²SCAN": [0.99, 0.27]}, "top_over_the_lowest_form_eV": {"r²SCAN": 1.36}}], "lowest_route_along_[001]": {"hops_in_a_repeat": 3, "repeat_A": {"[001]": 3.58, "[1-30]": 0.0}, "highest_hop": 2, "migration_barrier_eV": {"r²SCAN": 1.08, "PBEsol": 1.09, "RPBE": 0.82}}, "lowest_route_along_[1-30]": {"hops_in_a_repeat": 8, "repeat_A": {"[001]": 0.0, "[1-30]": 5.65}, "highest_hop": 4, "migration_barrier_eV": {"r²SCAN": 1.36, "PBEsol": 1.38, "RPBE": 1.05}}}], "result": {"in the perfect crystal": {"carried_in_r²SCAN_by": "Re in place of Cu, with one Cu vacancy", "activation_energy_eV": {"r²SCAN": 2.51, "PBEsol": 2.63, "RPBE": 2.33}}, "along [001]": {"carried_in_r²SCAN_by": "Re as an interstitial, or on a site beside an interstitial Cu atom", "activation_energy_eV": {"r²SCAN": 1.43, "PBEsol": 1.45, "RPBE": 1.11}}, "along [1-30]": {"carried_in_r²SCAN_by": "Re as an interstitial, or on a site beside an interstitial Cu atom", "activation_energy_eV": {"r²SCAN": 1.71, "PBEsol": 1.74, "RPBE": 1.34}}, "segregation_energy_eV_negative_if_bound": {"r²SCAN": -0.39, "PBEsol": -0.4, "RPBE": -0.15}, "easiest_top_over_the_lowest_state_in_the_perfect_crystal_eV": {"r²SCAN": 1.04, "PBEsol": 1.04, "RPBE": 0.96}, "easiest_direction_less_the_perfect_crystal_eV": {"r²SCAN": -1.08, "PBEsol": -1.18, "RPBE": -1.22}, "agreement": "The methods agree on the sign. In r²SCAN, PBEsol and RPBE the activation energy is lower along the boundary. They span 0.14 eV, or 11% of the largest.", "with_the_segregation_energy_counted": {"about": "That difference plus the segregation energy is the change in the activation energy of the flux of Re, while it's dilute and in equilibrium with the perfect crystal. A strongly bound one soon fills its sites, and then gains less.", "easiest_direction_less_the_perfect_crystal_eV": {"r²SCAN": -1.47, "PBEsol": -1.59, "RPBE": -1.37}, "agreement": "The methods agree on the sign. In r²SCAN, PBEsol and RPBE that flux has a lower activation energy along the boundary. They span 0.22 eV, or 14% of the largest."}, "log10_rates": {"about": "The common logarithm of (kT/h) exp(−E/kT), per second, with that activation energy as E. The prefactor is assumed, and entropies and correlation are left out, so it may be off by a few powers of ten.", "at_100_C": {"easiest direction": {"r²SCAN": -6.4, "PBEsol": -6.7, "RPBE": -2.1, "spread": 4.6}, "perfect crystal": {"r²SCAN": -21.0, "PBEsol": -22.6, "RPBE": -18.6, "spread": 4.0}}, "at_400_C": {"easiest direction": {"r²SCAN": 2.4, "PBEsol": 2.3, "RPBE": 4.8, "spread": 2.5}, "perfect crystal": {"r²SCAN": -5.6, "PBEsol": -6.5, "RPBE": -4.3, "spread": 2.2}}}}, "structures": {"of": "Re as an interstitial, or on a site beside an interstitial Cu atom, at the boundary, relaxed in r²SCAN", "cell_A": [[7.1513, 5.6536, 0.0], [-7.1513, 5.6536, 0.0], [0.0, 0.0, 23.2678]], "boundary_at_z_A": 11.63, "symbols": "Cu Cu Cu Cu Cu Cu Cu Cu Cu Cu Cu Cu Cu Cu Cu Cu Cu Cu Cu Cu Cu Cu Cu Cu Cu Cu Cu Cu Cu Cu Cu Cu Cu Cu Cu Cu Cu Cu Cu Cu Cu Cu Cu Cu Cu Cu Cu Cu Cu Cu Cu Cu Cu Cu Cu Cu Cu Cu Cu Cu Cu Cu Cu Cu Cu Cu Cu Cu Cu Cu Cu Cu Cu Cu Cu Cu Cu Cu Cu Cu Cu Cu Cu Cu Cu Cu Cu Cu Cu Cu Cu Cu Cu Cu Cu Cu Cu Cu Cu Cu Cu Cu Cu Cu Cu Cu Cu Cu Cu Cu Cu Cu Cu Cu Cu Cu Cu Cu Cu Cu Cu Cu Cu Cu Cu Cu Cu Cu Cu Cu Cu Cu Cu Cu Cu Cu Cu Cu Cu Cu Cu Cu Cu Cu Cu Cu Cu Cu Cu Cu Cu Cu Cu Cu Cu Cu Cu Cu Cu Cu Re", "lowest_form_A": [[-0.89, 10.37, 0.0], [-2.68, 6.55, 0.0], [-2.68, 8.78, 1.15], [-0.89, 7.06, 1.56], [-0.89, 7.06, 21.7], [-2.68, 8.78, 22.12], [2.68, 4.71, 0.0], [0.89, 0.9, 0.0], [0.89, 3.13, 1.15], [2.68, 1.4, 1.56], [2.68, 1.4, 21.7], [0.89, 3.13, 22.12], [2.68, 10.37, 0.0], [0.89, 6.55, 0.0], [0.89, 8.78, 1.15], [2.68, 7.06, 1.56], [2.68, 7.06, 21.7], [0.89, 8.78, 22.12], [6.26, 10.37, 0.0], [4.47, 6.55, 0.0], [4.47, 8.78, 1.15], [6.26, 7.06, 1.56], [6.26, 7.06, 21.7], [4.47, 8.78, 22.12], [-2.68, 11.01, 2.09], [-0.89, 9.35, 2.7], [-2.68, 7.61, 3.29], [-0.9, 5.93, 3.82], [-2.68, 9.89, 4.38], [-0.89, 8.19, 4.95], [-2.69, 6.49, 5.53], [-0.88, 10.45, 6.08], [-2.67, 8.75, 6.63], [-0.88, 7.05, 7.2], [-2.66, 11.0, 7.76], [-0.88, 9.33, 8.32], [-2.65, 7.58, 8.87], [-0.93, 5.94, 9.52], [-2.68, 9.93, 10.03], [-0.93, 8.17, 10.48], [-0.93, 5.95, 13.74], [-0.93, 10.35, 11.63], [-0.93, 8.17, 12.79], [-2.68, 9.94, 13.23], [0.9, 4.39, 13.4], [-2.65, 7.59, 14.4], [-0.88, 9.34, 14.95], [-2.66, 11.01, 15.51], [-0.88, 7.06, 16.06], [-2.67, 8.75, 16.63], [-0.88, 10.46, 17.19], [-2.69, 6.49, 17.74], [-0.89, 8.2, 18.31], [-2.68, 9.9, 18.89], [-0.9, 5.93, 19.45], [-2.68, 7.61, 19.98], [-0.89, 9.35, 20.57], [-2.68, 11.01, 21.18], [0.89, 5.36, 2.1], [2.68, 3.69, 2.7], [0.9, 1.95, 3.28], [2.68, 0.27, 3.82], [0.89, 4.24, 4.38], [2.68, 2.53, 4.97], [0.9, 0.83, 5.53], [2.69, 4.8, 6.06], [0.9, 3.09, 6.66], [2.67, 1.4, 7.25], [0.89, 5.39, 7.7], [2.7, 3.68, 8.3], [0.9, 1.96, 9.01], [2.7, 0.27, 9.55], [0.9, 4.37, 9.87], [2.86, 2.5, 10.45], [0.92, 0.59, 11.6], [2.62, 4.75, 11.63], [2.87, 2.52, 12.81], [0.89, 2.89, 11.64], [2.7, 0.28, 13.71], [0.9, 1.98, 14.26], [2.7, 3.69, 14.97], [0.89, 5.4, 15.56], [2.67, 1.4, 16.02], [0.9, 3.1, 16.6], [2.69, 4.8, 17.21], [0.9, 0.84, 17.74], [2.68, 2.54, 18.3], [0.9, 4.24, 18.88], [2.68, 0.28, 19.45], [0.9, 1.95, 19.98], [2.68, 3.7, 20.56], [0.9, 5.36, 21.17], [0.89, 11.01, 2.09], [2.68, 9.35, 2.69], [0.89, 7.61, 3.27], [2.69, 5.93, 3.81], [0.9, 9.89, 4.38], [2.68, 8.19, 4.95], [0.89, 6.5, 5.49], [2.67, 10.45, 6.08], [0.9, 8.75, 6.64], [2.67, 7.05, 7.19], [0.91, 11.02, 7.81], [2.68, 9.32, 8.33], [0.89, 7.57, 8.92], [2.72, 5.94, 9.48], [0.9, 9.83, 10.06], [2.71, 8.11, 10.48], [0.87, 6.63, 11.63], [2.72, 10.28, 11.63], [2.72, 8.12, 12.79], [0.9, 9.84, 13.2], [2.72, 5.94, 13.79], [0.89, 7.57, 14.34], [2.67, 9.33, 14.93], [0.91, 11.03, 15.45], [2.67, 7.06, 16.08], [0.9, 8.76, 16.62], [2.67, 10.46, 17.18], [0.89, 6.5, 17.78], [2.68, 8.2, 18.32], [0.9, 9.89, 18.89], [2.69, 5.93, 19.45], [0.89, 7.61, 20.0], [2.68, 9.35, 20.58], [0.9, 11.01, 21.17], [4.47, 11.01, 2.09], [6.26, 9.35, 2.7], [4.47, 7.61, 3.28], [6.26, 5.93, 3.82], [4.47, 9.89, 4.37], [6.27, 8.19, 4.96], [4.48, 6.49, 5.52], [6.25, 10.45, 6.06], [4.47, 8.76, 6.62], [6.29, 7.05, 7.24], [4.46, 11.0, 7.77], [6.24, 9.34, 8.31], [4.44, 7.59, 8.83], [6.26, 5.9, 9.51], [4.48, 9.91, 10.04], [6.08, 8.1, 10.45], [4.41, 6.5, 11.64], [6.33, 10.34, 11.63], [6.07, 8.11, 12.82], [4.47, 9.92, 13.22], [6.27, 5.91, 13.75], [4.44, 7.6, 14.44], [6.24, 9.35, 14.96], [4.46, 11.01, 15.5], [6.29, 7.06, 16.02], [4.47, 8.76, 16.64], [6.25, 10.46, 17.2], [4.48, 6.5, 17.74], [6.26, 8.19, 18.3], [4.47, 9.89, 18.89], [6.26, 5.93, 19.45], [4.47, 7.61, 19.98], [6.26, 9.35, 20.57], [4.47, 11.01, 21.18], [4.52, 0.87, 11.64]], "top_of_the_easiest_route_A": [[-0.89, 10.37, 0.0], [-2.68, 6.55, 0.0], [-2.68, 8.78, 1.15], [-0.89, 7.06, 1.56], [-0.89, 7.06, 21.7], [-2.68, 8.78, 22.12], [2.68, 4.71, 0.0], [0.89, 0.9, 0.0], [0.89, 3.13, 1.15], [2.68, 1.4, 1.56], [2.68, 1.4, 21.7], [0.89, 3.13, 22.12], [2.68, 10.37, 0.0], [0.89, 6.55, 0.0], [0.89, 8.78, 1.15], [2.68, 7.06, 1.56], [2.68, 7.06, 21.7], [0.89, 8.78, 22.12], [6.26, 10.37, 0.0], [4.47, 6.55, 0.0], [4.47, 8.78, 1.15], [6.26, 7.06, 1.56], [6.26, 7.06, 21.7], [4.47, 8.78, 22.12], [-2.69, 10.99, 2.08], [-0.89, 9.32, 2.69], [-2.68, 7.56, 3.27], [-0.89, 5.88, 3.81], [-2.68, 9.83, 4.35], [-0.89, 8.12, 4.93], [-2.68, 6.41, 5.5], [-0.89, 10.37, 6.02], [-2.68, 8.66, 6.59], [-0.89, 6.94, 7.18], [-2.68, 10.91, 7.73], [-0.89, 9.25, 8.24], [-2.73, 7.44, 8.78], [-0.88, 5.67, 9.36], [-2.64, 9.77, 9.97], [-2.74, 6.23, 11.21], [-0.91, 10.34, 11.7], [0.39, 8.31, 12.32], [-2.74, 10.27, 13.39], [-0.92, 6.34, 13.45], [-2.72, 7.82, 14.44], [-0.87, 9.44, 14.86], [-2.68, 11.14, 15.58], [-0.9, 7.18, 16.03], [-2.68, 8.87, 16.64], [-0.89, 10.53, 17.2], [-2.67, 6.57, 17.73], [-0.89, 8.26, 18.32], [-2.68, 9.95, 18.9], [-0.89, 5.98, 19.45], [-2.68, 7.64, 19.98], [-0.89, 9.38, 20.58], [-2.68, 11.02, 21.18], [0.89, 5.34, 2.08], [2.68, 3.67, 2.69], [0.89, 1.91, 3.27], [2.68, 0.23, 3.8], [0.89, 4.18, 4.36], [2.68, 2.46, 4.93], [0.88, 0.75, 5.48], [2.69, 4.7, 6.04], [0.9, 2.99, 6.61], [2.66, 1.28, 7.16], [0.93, 5.21, 7.74], [2.7, 3.54, 8.29], [0.92, 1.82, 8.91], [2.64, 0.14, 9.44], [0.97, 4.04, 10.05], [2.75, 2.36, 10.5], [0.85, 0.93, 11.6], [2.82, 4.68, 11.62], [2.46, 2.63, 12.82], [0.84, 4.42, 13.19], [2.82, 0.44, 13.69], [0.86, 2.03, 14.43], [2.63, 3.83, 14.95], [0.84, 5.5, 15.45], [2.69, 1.5, 16.05], [0.88, 3.2, 16.63], [2.66, 4.89, 17.2], [0.9, 0.92, 17.77], [2.68, 2.61, 18.31], [0.89, 4.3, 18.89], [2.69, 0.32, 19.45], [0.9, 1.99, 19.99], [2.68, 3.72, 20.58], [0.89, 5.37, 21.18], [0.9, 10.99, 2.08], [2.69, 9.32, 2.69], [0.89, 7.56, 3.27], [2.68, 5.88, 3.8], [0.9, 9.83, 4.35], [2.69, 8.12, 4.93], [0.9, 6.41, 5.5], [2.68, 10.36, 6.04], [0.9, 8.66, 6.59], [2.72, 6.94, 7.16], [0.89, 10.91, 7.74], [2.67, 9.2, 8.3], [0.95, 7.44, 8.78], [2.72, 5.8, 9.45], [0.85, 9.76, 10.01], [2.61, 8.02, 10.51], [0.98, 6.26, 11.25], [2.58, 10.34, 11.6], [2.76, 8.29, 12.84], [0.98, 10.27, 13.36], [2.57, 6.09, 13.72], [0.94, 7.78, 14.51], [2.74, 9.49, 14.96], [0.91, 11.14, 15.57], [2.71, 7.15, 16.07], [0.9, 8.87, 16.67], [2.72, 10.55, 17.2], [0.89, 6.57, 17.73], [2.69, 8.26, 18.32], [0.9, 9.95, 18.9], [2.67, 5.98, 19.45], [0.9, 7.64, 19.98], [2.68, 9.38, 20.58], [0.9, 11.03, 21.18], [4.47, 10.99, 2.09], [6.26, 9.32, 2.7], [4.47, 7.57, 3.27], [6.26, 5.88, 3.78], [4.47, 9.83, 4.37], [6.26, 8.12, 4.94], [4.49, 6.41, 5.48], [6.26, 10.36, 6.07], [4.47, 8.64, 6.62], [6.26, 6.92, 7.2], [4.45, 10.86, 7.74], [6.26, 9.15, 8.28], [4.45, 7.47, 8.91], [6.26, 5.84, 9.51], [4.42, 9.69, 10.04], [6.26, 8.06, 10.46], [4.5, 6.63, 11.66], [6.27, 10.33, 11.55], [6.3, 8.24, 12.77], [4.52, 10.01, 13.16], [6.27, 6.08, 13.78], [4.49, 7.68, 14.36], [6.26, 9.47, 14.9], [4.53, 11.16, 15.43], [6.25, 7.16, 16.09], [4.49, 8.86, 16.62], [6.26, 10.54, 17.18], [4.47, 6.57, 17.78], [6.26, 8.26, 18.33], [4.48, 9.95, 18.9], [6.26, 5.97, 19.46], [4.47, 7.65, 19.99], [6.26, 9.38, 20.58], [4.47, 11.03, 21.18], [-2.39, 8.37, 12.16], [-0.89, 7.9, 10.37]]}, "run_times": ["search for forms and paths on the learned potential PET-MAD, 21 runs (107 to 161 atoms): 1 to 2,658 s each on 8 vCPUs (AMD EPYC, AMD EPYC 9755, Intel Xeon).", "search for forms and paths on the learned potential PET-MAD, 2 runs (159 to 161 atoms): 3,041 to 3,793 s each on 16 vCPUs (AMD EPYC 9755).", "force constants on the learned potential PET-MAD, from which DFT's optimiser starts, 36 runs (159 to 161 atoms): 63 to 202 s each on 8 vCPUs (AMD EPYC 9755).", "r²SCAN relaxations of forms, paths and saddles in the DFT code, 42 runs (159 to 161 atoms): 15 to 139 s each on one H100.", "r²SCAN single point, with a search for lower electronic states, in the DFT code, 32 runs (107 to 161 atoms): 30 to 76 s each on one H100.", "PBEsol stresses of the perfect crystal, for its lattice, in the DFT code (1 atoms): 4 s on 16 vCPUs (AMD EPYC).", "PBEsol single point, with a search for lower electronic states, in the DFT code, 14 runs (107 to 161 atoms): 21 to 34 s each on one H100.", "RPBE stresses of the perfect crystal, for its lattice, in the DFT code (1 atoms): 5 s on 16 vCPUs (AMD EPYC).", "RPBE single point, with a search for lower electronic states, in the DFT code, 14 runs (107 to 161 atoms): 23 to 76 s each on one H100.", "r²SCAN single point, with a search for lower electronic states, in the DFT code, 2 runs (108 to 160 atoms): 371 to 796 s each on 16 vCPUs (AMD EPYC).", "PBEsol single point, with a search for lower electronic states, in the DFT code (160 atoms): 453 s on 16 vCPUs (AMD EPYC).", "RPBE single point, with a search for lower electronic states, in the DFT code (160 atoms): 482 s on 16 vCPUs (AMD EPYC).", "r²SCAN relaxations of forms, paths and saddles in the DFT code, 7 runs (107 to 108 atoms): 608 to 1,395 s each on 8 vCPUs (AMD EPYC 9755).", "PBEsol single point, with a search for lower electronic states, in the DFT code (108 atoms): 311 s on 8 vCPUs (AMD EPYC).", "RPBE single point, with a search for lower electronic states, in the DFT code (108 atoms): 339 s on 8 vCPUs (AMD EPYC)."]}